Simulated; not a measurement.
{"series": "Fluorite oxides with 1 Be on cation sites and 1 anion vacancy, in a cell of 32 formula units, as a (001) film at 0% strain", "what_changes": "the host", "about": "These values are gathered from the members' own records, and the series may have further members that aren't given here. A pair of members is compared in the methods that have both. The methods disagree on it if two put it in opposite orders, each by more than any stated margin, and it's otherwise too close to tell if one is within that margin. Signs are counted likewise. A percentage is null where the mean size is within the margin. Agreement between methods doesn't show that they're right.", "quantities": [{"quantity": "the monoclinic (P2₁/c) phase's energy over that of the polar phase in the film's named orientation, in meV per formula unit"}, {"quantity": "the tetragonal (P4₂/nmc) phase's energy over that of the polar phase in the film's named orientation, in meV per formula unit"}, {"quantity": "the best-oriented polar phase's energy over that of the polar phase in the film's named orientation, in meV per formula unit"}, {"quantity": "the polar phase's gap, in eV", "methods_and_checks": ["DFT, from structures that the learned potential PET-MAD proposed. Each semilocal functional has its own relaxations, and any other method is a single point on those of r²SCAN+rVV10. A film is a bulk cell, strained from its own composition's stress-free polar phase. The gap counts a defect's level. The nearest checks against measurements follow. The HSE06 gap, against a film of Hf0.5Zr0.5O2: 6% too high on 1 value (mark 10%). This met our marks."], "members": [{"member": "Hf0.5Zr0.5O2", "r²SCAN+rVV10": 4.26, "r²SCAN": 4.32, "PBEsol": 3.84, "HSE06": 5.44}, {"member": "HfO2", "r²SCAN+rVV10": 4.24, "r²SCAN": 4.34, "PBEsol": 3.81, "HSE06": 5.43}, {"member": "ZrO2", "r²SCAN+rVV10": 4.03, "r²SCAN": 4.14, "PBEsol": 3.66, "HSE06": 5.18}], "agreement": {"margin": 0.03, "all methods": {"on_each_member's_sign": {"agree": 3, "disagree": 0}, "on_each_pair's_order": {"agree": 2, "disagree": 0, "too_close_to_tell": 1}}, "r²SCAN against r²SCAN+rVV10": {"on_each_member's_sign": {"agree": 3, "disagree": 0}, "on_each_pair's_order": {"agree": 2, "disagree": 0, "too_close_to_tell": 1}, "mean_difference": 0.09, "mean_absolute_difference_as_percent_of_the_mean_size": 2.2, "mean_absolute_difference_in_changes_between_members_as_percent_of_their_mean_size": 21.7}, "PBEsol against r²SCAN+rVV10": {"on_each_member's_sign": {"agree": 3, "disagree": 0}, "on_each_pair's_order": {"agree": 2, "disagree": 0, "too_close_to_tell": 1}, "mean_difference": -0.407, "mean_absolute_difference_as_percent_of_the_mean_size": 9.7, "mean_absolute_difference_in_changes_between_members_as_percent_of_their_mean_size": 26.1}, "HSE06 against r²SCAN+rVV10": {"on_each_member's_sign": {"agree": 3, "disagree": 0}, "on_each_pair's_order": {"agree": 2, "disagree": 0, "too_close_to_tell": 1}, "mean_difference": 1.17, "mean_absolute_difference_as_percent_of_the_mean_size": 28.1, "mean_absolute_difference_in_changes_between_members_as_percent_of_their_mean_size": 17.4}}}, {"quantity": "the barrier to uniform reversal by the tetragonal structure, in meV per formula unit"}, {"quantity": "the barrier to uniform reversal across the cation planes, in meV per formula unit"}, {"quantity": "the barrier on the lowest free path found, in meV per formula unit"}, {"quantity": "the polarisation that reverses by the tetragonal structure, in μC/cm²", "methods_and_checks": ["DFT, from structures that the learned potential PET-MAD proposed. Each semilocal functional has its own relaxations, and any other method is a single point on those of r²SCAN+rVV10. A film is a bulk cell, strained from its own composition's stress-free polar phase. The nearest checks against measurements follow, for r²SCAN+rVV10. The polarisation by the tetragonal route, against spontaneous ones inferred from Y-doped HfO2 films: 12% off on 3 values (mark 20%). This met our marks. That polarisation, against √3 times the remanent one of (111) HfO2 films with Ce, Y or Zr: 2.1 times as large on 5 values (mark 20%); the changes are 46% off; 2 of 2 go the right way. This missed our marks. A remanent value counts only the part of a film that is polar and switches."], "members": [{"member": "Hf0.5Zr0.5O2", "r²SCAN+rVV10": 45.5, "r²SCAN": 43.8, "PBEsol": 46.2}, {"member": "HfO2", "r²SCAN+rVV10": 50.2, "r²SCAN": 48.2, "PBEsol": 50.5}, {"member": "ZrO2", "r²SCAN+rVV10": 49.0, "r²SCAN": 46.5, "PBEsol": 49.2}], "agreement": {"margin": 0.3, "all methods": {"on_each_member's_sign": {"agree": 3, "disagree": 0}, "on_each_pair's_order": {"agree": 3, "disagree": 0}}, "r²SCAN against r²SCAN+rVV10": {"on_each_member's_sign": {"agree": 3, "disagree": 0}, "on_each_pair's_order": {"agree": 3, "disagree": 0}, "mean_difference": -2.07, "mean_absolute_difference_as_percent_of_the_mean_size": 4.3, "mean_absolute_difference_in_changes_between_members_as_percent_of_their_mean_size": 17.0}, "PBEsol against r²SCAN+rVV10": {"on_each_member's_sign": {"agree": 3, "disagree": 0}, "on_each_pair's_order": {"agree": 3, "disagree": 0}, "mean_difference": 0.4, "mean_absolute_difference_as_percent_of_the_mean_size": 0.8, "mean_absolute_difference_in_changes_between_members_as_percent_of_their_mean_size": 10.6}}}, {"quantity": "the polarisation that reverses across the cation planes, in μC/cm²", "methods_and_checks": ["DFT, from structures that the learned potential PET-MAD proposed. Each semilocal functional has its own relaxations, and any other method is a single point on those of r²SCAN+rVV10. A film is a bulk cell, strained from its own composition's stress-free polar phase. The nearest checks against measurements follow, for r²SCAN+rVV10. The polarisation by the tetragonal route, against spontaneous ones inferred from Y-doped HfO2 films: 12% off on 3 values (mark 20%). This met our marks. That polarisation, against √3 times the remanent one of (111) HfO2 films with Ce, Y or Zr: 2.1 times as large on 5 values (mark 20%); the changes are 46% off; 2 of 2 go the right way. This missed our marks. A remanent value counts only the part of a film that is polar and switches."], "members": [{"member": "Hf0.5Zr0.5O2", "r²SCAN+rVV10": 71.3, "r²SCAN": 72.4, "PBEsol": 71.0}, {"member": "HfO2", "r²SCAN+rVV10": 70.4, "r²SCAN": 71.7, "PBEsol": 70.3}, {"member": "ZrO2", "r²SCAN+rVV10": 70.5, "r²SCAN": 72.5, "PBEsol": 71.2}], "agreement": {"margin": 0.3, "all methods": {"on_each_member's_sign": {"agree": 3, "disagree": 0}, "on_each_pair's_order": {"agree": 1, "disagree": 0, "too_close_to_tell": 2}}, "r²SCAN against r²SCAN+rVV10": {"on_each_member's_sign": {"agree": 3, "disagree": 0}, "on_each_pair's_order": {"agree": 1, "disagree": 0, "too_close_to_tell": 2}, "mean_difference": 1.47, "mean_absolute_difference_as_percent_of_the_mean_size": 2.1, "mean_absolute_difference_in_changes_between_members_as_percent_of_their_mean_size": 100.0}, "PBEsol against r²SCAN+rVV10": {"on_each_member's_sign": {"agree": 3, "disagree": 0}, "on_each_pair's_order": {"agree": 1, "disagree": 0, "too_close_to_tell": 2}, "mean_difference": 0.1, "mean_absolute_difference_as_percent_of_the_mean_size": 0.5, "mean_absolute_difference_in_changes_between_members_as_percent_of_their_mean_size": 111.1}}}]}